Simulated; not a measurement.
{"formula": "Mg2Ag3In", "space_group": "Cmmm", "property": "electric field gradients and quadrupole couplings", "method": {"name": "r²SCAN", "program": "dft", "known_error": "In our tests on 74 crystals, 83 quadrupole couplings of various elements lay typically 10% from the measured ones, and within 25% four times in five, though small ones can be far off."}, "notes": ["The gradients are for atoms at rest. Vzz is the tensor's principal value of largest size. A coupling is the size of eQVzz/h, for the isotope's tabulated quadrupole moment Q (Stone, IAEA, INDC(NDS)-0833, 2021). A site's number counts its element's sites in the structure's order.", "Spin–orbit coupling is left out, which can move the gradients at and beside In. In our tests it moved some heavy elements' by next to nothing, and Bi's in Bi₂Se₃ by over half."], "caution": "Some of these results are doubtful; see the notes after them.", "values": {"sites": {"Mg1": {"Vzz_1e21_V_per_m2": null}, "Mg2": {"Vzz_1e21_V_per_m2": -0.6, "asymmetry": 0.31, "isotope": "25Mg", "quadrupole_coupling_size_MHz": 2.9, "highest_NQR_line_MHz": 0.853}, "Mg3": {"Vzz_1e21_V_per_m2": 0.62, "asymmetry": 0.02, "isotope": "25Mg", "quadrupole_coupling_size_MHz": 2.97, "highest_NQR_line_MHz": 0.892}, "Ag1": {"Vzz_1e21_V_per_m2": null}, "Ag2": {"Vzz_1e21_V_per_m2": -1.06, "asymmetry": 0.3}, "In": {"Vzz_1e21_V_per_m2": -2.85, "asymmetry": 0.72, "Vzz_axis": "along c", "isotope": "115In", "quadrupole_coupling_size_MHz": 53.3, "highest_NQR_line_MHz": 8.49}}}, "structure": {"cell": {"a": 4.705, "b": 14.149, "c": 6.684}, "sites": [["Mg", "2a", 0, 0, 0], ["Mg", "2d", 0, 0, 0.5], ["Mg", "4i", 0, 0.3337, 0], ["Ag", "4l", 0, 0.5, 0.2369], ["Ag", "8n", 0, 0.1661, 0.2399], ["In", "4j", 0, 0.3373, 0.5]], "relaxed_in": "r²SCAN", "starting_structure": "a calculated one from the Alexandria database"}, "ground_state": {"method": "r²SCAN", "program": "dft", "energy_above_hull_meV_per_atom": 13, "magnetic_order": "none"}, "notes_on_the_results": {"notes": ["In 10²¹ V/m², Vzz comes out as −0.06 (asymmetry 0.19) at Mg1 and −0.98 (asymmetry 0.03) at Ag1. That isn't given as a value, since it changes much with the k-points.", "At In, a coarser mesh of k-points changes the gradient by 10%.", "By Löwdin's projections, In's p orbital along the axis of Vzz holds 1.10 electrons, and the two across it 0.96 each on average. These counts move charge from anions to cations, so they compare only between sites with like neighbours, and to about 0.03 electron. In our tests an imbalance of under 0.2 electron followed the gradient poorly.", "At Mg2, Mg3 and Ag2, a coarser mesh of k-points may change the gradient by up to a quarter, or by 0.04 × 10²¹ V/m² where it is small.", "The remaining notes are on the crystal's structure and ground state.", "Another structure of this formula, one built by analogy with a form of Y₃Mg₂In, in space group P-3m1, lies 12 meV per atom below the crystal."]}, "run_times": {"this_property": ["r²SCAN single point with electric field gradients (12 atoms, 900 k-points): 16 s on 16 vCPUs (AMD EPYC).", "r²SCAN single point with electric field gradients (12 atoms, 384 k-points): 29 s on 4 vCPUs (AMD EPYC).", "r²SCAN single point (12 atoms, 384 k-points): 47 s on 4 vCPUs (AMD EPYC).", "Together these used 9.3 vCPU-minutes."]}}